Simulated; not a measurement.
{"formula": "CaC2", "space_group": "I4/mmm", "property": "relaxed structure and ground state", "method": {"name": "optB88-vdW", "program": "VASP 6.6.1", "in_general": "The crystal is relaxed with density functional theory in VASP, a plane-wave PAW code, using optB88-vdW, a nonlocal van der Waals functional, with spin. DFT starts from a learned potential's guess (PET-MAD or PET-OMat) where that lies near the starting structure, and from the starting structure too where the guess goes far. A few collinear magnetic orders are tried wherever a moment survives, and the relaxation keeps the starting symmetry unless such an order lowers it. All this is at 0 K, for perfectly ordered crystals, without zero-point energy, spin–orbit coupling or a Hubbard U. VASP gives the energies, forces and stresses, and our own optimiser moves the atoms and the cell, with the stress corrected for the finite cutoff."}, "structure": {"cell": {"a": 3.849, "c": 6.37}, "sites": [["Ca", "2a", 0, 0, 0], ["C", "4e", 0, 0, 0.4013]], "relaxed_in": "optB88-vdW", "starting_structure": "a calculated one from the Materials Project", "before_relaxation": {"space_group": "I4/mmm", "cell": {"a": 3.869, "c": 6.404}, "sites": [["Ca", "2a", 0, 0, 0], ["C", "4e", 0, 0, 0.4021]]}}, "values": {"volume_Å3_per_atom": 15.73, "density_g_per_cm3": 2.26, "formation_energy_eV_per_atom": -0.174, "band_gap_eV": 1.37, "least_direct_gap_eV": 2.4, "magnetic_order": "none"}, "notes_on_the_results": {"notes": ["Relaxed CaC₂: space group I4/mmm, 3 atoms in the primitive cell, 15.73 Å³ per atom, 2.26 g/cm³", "Neighbours: Ca has 10 C (2 at 2.56 and 8 at 2.79 Å). C has 1 C at 1.26 Å and 5 Ca (1 at 2.56 and 4 at 2.79 Å). The shortest Ca–Ca distance is 3.85 Å.", "Formation energy: −0.174 eV per atom, from fcc Ca (space group Fm-3m) and graphite (space group P6_3/mmc).", "Magnetism: no moments survive from a start with parallel spins.", "Band gap (optB88-vdW): 1.37 eV, indirect, from a point near k = (0, 0, 0.92) to the zone-boundary point k = (0.5, 0.5, 0). The least direct gap is 2.40 eV, at the zone-boundary point k = (0.5, 0.5, 0). Here k is in the reciprocal axes of the conventional cell."]}, "run_times": {"this_calculation": ["VASP, optB88-vdW single point, 2 runs (3 atoms): 26 s (432 k-points) and 51 s (5×5×5 k-mesh, spin-polarised, light settings) on 16 vCPUs (AMD EPYC).", "The learned potential PET-OMat, finite-difference Hessian to precondition DFT's relaxation (3 atoms): 11 s on 4 vCPUs (AMD EPYC).", "VASP, optB88-vdW relaxation (3 atoms, 5×5×5 k-mesh, 4 steps): 35 s on 16 vCPUs (Intel Xeon).", "VASP, optB88-vdW single point with band energies (3 atoms, 200 k-points, bands at 121 k-points): 19 s on 16 vCPUs (AMD EPYC).", "Together these used 36 vCPU-minutes."]}}